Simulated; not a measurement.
{"property": "formation energy and charge levels of a defect in a 2D semiconductor or insulator", "host": "monolayer WSi₂N₄ (MoSi₂N₄ type (α₁))", "formula": "WSi2N4", "defect": "an adatom of W", "symbol": "W_ad", "series": ["Adatoms on monolayer WSi₂N₄, with what is put in changing", "Monolayers with W as an adatom, with the host changing"], "method": "Plane-wave PAW DFT in our DFT code, on a free-standing monolayer that repeats only in its plane, with no symmetry and no vibrations. r²SCAN+rVV10 made 103 rough relaxations in a cell of 112 sites at one k-point, from different sites, remade bonds, random moves and net spins, and from the lowest neutral shapes among 120 relaxations in the learned potential PET-MAD and in another. r²SCAN+rVV10 relaxed the lowest few at each charge in the main cell of 252 sites at Γ, and HSE06, which has no dispersion here, relaxed the lowest few of those, and each charge's shape at the next. r²SCAN+rVV10 also tried HSE06's lowest. rev-vdW-DF2 relaxed only r²SCAN+rVV10's lowest, or failing that HSE06's. Each of these three functionals has its own lattice, which is held. Forces were brought under 0.025 eV/Å. The charges from −2 to +2 were tried. The screened hybrid is a single point on HSE06's structure. It is r²SCAN with a share of exact exchange that follows the sheet's calculated screening, from 11% at short range to 100% at long range. Spin–orbit coupling is only in the values that name it, which are single points with any moment along the normal. Each listed charge's lowest state in the main cell was tested by our DFT code's search for lower electronic states. A charged cell is corrected to a lone defect by our own form of the dielectric-slab correction (after Komsa and others, Phys. Rev. X 4, 031044), with r²SCAN+rVV10's static polarisabilities and the far atoms' potentials.", "lab_check_and_known_error": "This kind missed its lab check for levels, sites and ionisation energies, and passed it for the type of doping. The levels were measured by tunnelling in Mo and W dichalcogenides on substrates, while these sheets are free, and are themselves uncertain by 0.1 to 0.35 eV. With spin–orbit shifts added, HSE06's one-electron levels missed 21 measured depths by 0.30 eV on average (14% of the gap, against a mark of 10%), mostly by being shallower, and ordered 87% of clearly different pairs rightly. Its charge transition levels missed 12 by 0.29 eV (15%), the screened hybrid's by 0.27 (14%), and both ordered only 55% rightly. HSE06 had the measured type of doping in 24 of 26 cases, and the site, shape or spin in 10 of 14, some of them measured on thicker crystals, and two hosts' ionisation energies missed by 3% on average. Before doubtful measurements were set aside those were 25 of 29, 10 of 15 and, for three hosts, 6%. No formation energy was checked against a measurement. In r²SCAN+rVV10, and mostly in Mo and W dichalcogenides, a cell about twice as large moved formation energies and levels by 0.02 eV on average (under 1% of the mean energy or gap), though a shallow carrier's can move by 0.2. In that functional VASP repeated 49 formation energies to 0.02 eV on average (0.7% of their mean size), and 99 levels to under 0.01 eV (0.3% of the gap). In 59 cases from across this kind, a search with three times the starts found an HSE06 state that was over 0.1 eV lower (4% of a typical gap) at 10 of 195 charges, by up to 0.85 eV, though at none in a Mo or W dichalcogenide.", "definitions": "A defect counts as named while its guests stay near their sites and no other atom leaves its own by most of a bond. Other defects of the same atoms, such as swaps, weren't searched in full. Charge transition levels are thermodynamic, between the lowest shapes and spins found at each charge, and include the weakly screened energy of charging a sheet in vacuum. Of the band gaps, only the screened hybrid's and G₀W₀'s have that energy too, so a level just beyond another method's edge (a negative depth) can be inside a free sheet's gap. The screened hybrid's depths can be a few tenths of an eV too large, as its gap is mostly wider than G₀W₀'s and lacks spin–orbit coupling. A substrate or a dielectric would narrow the gap, and make donors and acceptors shallower. A carrier spreads over the cell if its mean weight on the outer half of the atoms is over 60% of that on all. A charge that is only such a carrier isn't counted, and a method that doesn't hold a charge has no value for its levels. A defect that is positive at mid-gap acts as a donor, and one that is negative as an acceptor, while a neutral one may still be a deep trap. There two charges are given where a level lies within 0.1 eV, and a neutral defect's spread carrier counts as given up. The screening length is 2π times the in-plane polarisability. One-electron levels are Kohn–Sham eigenvalues above that method's valence band, aligned by the far atoms with no charge correction. They're among the ten bands on either side of the last filled one, less those that spread over the cell. Without spin or spin–orbit coupling each holds two electrons. HSE06's solid reservoirs have r²SCAN+rVV10's cells, which are scaled to its own minimum unless they hold layers, chains or molecules. In a limit that is rich in one of the host's elements, the monolayer sets the other's, and no further compound is considered. A method in which the monolayer is unstable against its elements has no such limits. Heights count from the bent sheet, and nearest atoms are in Å from the defect's middle, with z along the normal. Moments are Hirshfeld's. A small v is a vacancy.", "notes": ["W_ad(0) is counted, in r²SCAN+rVV10 and the runs that start from it, with another shape. There: One W lies 2.67 Å beyond the sheet's outer plane of atoms, in line with a site of N along the normal, with 1 N at 2.66 Å.", "At the charge +2, HSE06 didn't hold a further hole at the defect.", "In HSE06 the level to the charge -2 lies well inside the conduction band, and isn't listed."], "host_values": {"lattice_constants_Å": {"HSE06": [2.889], "r²SCAN+rVV10": [2.892], "rev-vdW-DF2": [2.907]}, "bonds_in_HSE06_Å": {"Si–N": [1.73, 1.74], "W–N": [2.08]}, "band_gap_eV": {"HSE06": 2.64, "screened hybrid": 3.26, "r²SCAN+rVV10": 2.24, "rev-vdW-DF2": 2.08, "r²SCAN+rVV10 with spin–orbit coupling": 2.23, "G₀W₀ from r²SCAN, on HSE06's structure": 3.07}, "valence_band_from_the_vacuum_eV": {"HSE06": -5.48, "screened hybrid": -5.79, "r²SCAN+rVV10": -5.22, "rev-vdW-DF2": -5.35, "r²SCAN+rVV10 with spin–orbit coupling": -5.22}, "static_screening_length_in_r²SCAN+rVV10_Å": 46.8, "formation_energy_eV_per_formula_unit": {"HSE06": -7.08, "r²SCAN+rVV10": -7.95, "rev-vdW-DF2": -7.24}}, "formation_energy_when_neutral_eV": {"caution": "Some of these results are doubtful; see the notes after them.", "from bcc W": {"HSE06": 7.64, "r²SCAN+rVV10": 7.98, "rev-vdW-DF2": 8.37}, "notes_on_the_results": {"caution": ["At the charge 0, r²SCAN+rVV10 has another shape or spin than HSE06, and rev-vdW-DF2 starts from that."]}}, "energy_released_as_the_free_neutral_atom_joins_the_sheet_eV": {"HSE06": 0.02, "r²SCAN+rVV10": 0.37, "rev-vdW-DF2": 0.37}, "charge_with_the_Fermi_level_at_mid_gap": {"HSE06": "0", "screened hybrid": "0", "r²SCAN+rVV10": "0", "rev-vdW-DF2": "0"}, "charges_stable_within_the_gap": {"HSE06": [1, 0, -1], "screened hybrid": [1, 0, -1]}, "charge_transition_levels": [{"transition": "(+1/0)", "caution": "Some of these results are doubtful; see the notes after them.", "from_the_vacuum_eV": {"HSE06": -4.5, "screened hybrid": -4.51, "r²SCAN+rVV10": -4.49, "rev-vdW-DF2": -4.62, "r²SCAN+rVV10 with spin–orbit coupling": -4.49}, "above_the_valence_band_eV": {"HSE06": 0.99, "screened hybrid": 1.28, "r²SCAN+rVV10": 0.72, "rev-vdW-DF2": 0.73, "r²SCAN+rVV10 with spin–orbit coupling": 0.73}, "below_the_conduction_band_eV": {"HSE06": 1.65, "screened hybrid": 1.98, "r²SCAN+rVV10": 1.52, "rev-vdW-DF2": 1.35, "r²SCAN+rVV10 with spin–orbit coupling": 1.5}, "notes_on_the_results": {"caution": ["At the charge 0, r²SCAN+rVV10 has another shape or spin than HSE06, and rev-vdW-DF2 starts from that."]}}, {"transition": "(0/-1)", "caution": "Some of these results are doubtful; see the notes after them.", "from_the_vacuum_eV": {"HSE06": -3.41, "screened hybrid": -3.34, "r²SCAN+rVV10": -3.4, "rev-vdW-DF2": -3.88, "r²SCAN+rVV10 with spin–orbit coupling": -3.4}, "above_the_valence_band_eV": {"HSE06": 2.07, "screened hybrid": 2.45, "r²SCAN+rVV10": 1.82, "rev-vdW-DF2": 1.46, "r²SCAN+rVV10 with spin–orbit coupling": 1.82}, "below_the_conduction_band_eV": {"HSE06": 0.56, "screened hybrid": 0.81, "r²SCAN+rVV10": 0.42, "rev-vdW-DF2": 0.61, "r²SCAN+rVV10 with spin–orbit coupling": 0.41}, "notes_on_the_results": {"caution": ["At the charge 0, r²SCAN+rVV10 has another shape or spin than HSE06, and rev-vdW-DF2 starts from that."]}}], "agreement_of_the_methods": "HSE06, r²SCAN+rVV10 and rev-vdW-DF2 agree on the sign of the formation energy from the elements, and span 0.73 eV, or 9% of the largest. HSE06, screened hybrid, r²SCAN+rVV10 and rev-vdW-DF2 agree on its charge at mid-gap. From the vacuum, the 4 functionals' (+1/0) levels span 0.13 eV, or 5% of HSE06's gap. From the vacuum, the 4 functionals' (0/-1) levels span 0.54 eV, or 20% of HSE06's gap.", "states": [{"charge": 1, "method": "HSE06", "net_spin_μB": 5, "structure": "One W lies 2.20 Å beyond the sheet's outer plane of atoms, in line with a site of N along the normal, with 1 N at 2.13 Å and 3 Si at 3.22 Å.", "largest_moments_μB": ["W 4.66", "N 0.06"], "Bader_charges_e": ["W +0.77"], "one_electron_levels_in_the_gap_eV": {"HSE06": ["1.61: up, empty, 87% on W, 10% on N", "1.83: down, empty, 79% on W, 18% on N"], "r²SCAN+rVV10 with spin–orbit coupling": ["0.96: empty", "1.74: empty", "2.17: empty"]}, "charge_correction_eV": 1.41, "nearest_atoms": ["W 0.00 0.00 5.67", "N 0.00 0.00 3.53", "Si -1.49 0.86 2.94", "Si 1.49 0.86 2.94", "Si 0.00 -1.72 2.94"]}, {"charge": 0, "method": "HSE06", "net_spin_μB": 6, "structure": "One W lies 3.15 Å beyond the sheet's outer plane of atoms, in line with a site of N along the normal, with 1 N at 3.15 Å. No covalent bond's length joins the W to the sheet.", "largest_moments_μB": ["W 5.79", "N 0.05"], "Bader_charges_e": ["W +0.03"], "one_electron_levels_in_the_gap_eV": {"HSE06": ["0.72 (×4): up, filled, 97% on W", "0.92: up, filled, 95% on W, 5% on N"], "r²SCAN+rVV10 with spin–orbit coupling": ["0.63: filled", "0.78: filled", "1.05: filled", "1.18: filled", "1.55: filled"]}, "nearest_atoms": ["W 0.00 0.00 6.62", "N 0.01 -0.02 3.47", "Si -1.44 0.82 2.98", "Si 1.45 0.82 2.98", "Si 0.01 -1.69 2.98"], "next_states_found": [{"higher_by_eV": {"HSE06": 1.22}, "net_spin_μB": 6, "structure": "One Si lies 1.18 Å outwards from a site of Si, with 3 N at 1.79 Å and 1 W at 2.50 Å. From it, that site's other neighbours are 1 N at 3.03 Å. One W lies 3.18 Å beyond the sheet's outer plane of atoms, in line with a site of Si along the normal, with 1 Si at 2.50 Å."}]}, {"charge": -1, "method": "HSE06", "net_spin_μB": 5, "structure": "One Si lies 1.10 Å outwards from a site of Si, with 3 N at 1.78 Å and 1 W at 2.51 Å. From it, that site's other neighbours are 1 N at 2.91 Å. One W lies 3.12 Å beyond the sheet's outer plane of atoms, in line with a site of Si along the normal, with 1 Si at 2.51 Å.", "largest_moments_μB": ["W 4.83", "Si 0.11"], "Bader_charges_e": ["Si +2.34", "W +0.06"], "one_electron_levels_in_the_gap_eV": {"HSE06": ["0.30: up, filled, 50% on W, 43% on N, 6% on Si", "2.25: up, empty, 78% on W, 12% on Si, 9% on N", "0.30: down, filled, 50% on W, 44% on N, 6% on Si", "2.25: down, empty, 85% on W, 8% on N, 8% on Si"], "r²SCAN+rVV10 with spin–orbit coupling": ["0.31 (×2): filled", "1.93: empty", "2.20: empty"]}, "charge_correction_eV": 1.05, "nearest_atoms": ["Si 0.00 0.00 4.08", "W 0.00 0.00 6.59", "N -1.47 -0.85 3.56", "N 0.00 1.69 3.55", "N 1.47 -0.85 3.56", "N 0.00 0.00 1.17", "Si 1.43 2.48 2.97", "Si 2.86 0.00 2.97", "Si -1.43 -2.48 2.97", "Si -2.86 -0.01 2.97", "Si -1.43 2.48 2.97", "Si 1.43 -2.48 2.97"]}], "lowest_neutral_shapes_of_the_search": [{"method": "r²SCAN+rVV10, roughly, in the small cell", "above_the_lowest_eV": 0.0, "net_spin_μB": 6, "structure": "One W lies 2.68 Å beyond the sheet's outer plane of atoms, in line with a site of N along the normal, with 1 N at 2.67 Å."}, {"method": "r²SCAN+rVV10, roughly, in the small cell", "above_the_lowest_eV": 0.02, "net_spin_μB": 6, "structure": "One W lies 2.61 Å beyond the sheet's outer plane of atoms, in line with a site of Si along the normal, with 1 Si at 3.08 Å."}, {"method": "r²SCAN+rVV10, roughly, in the small cell", "above_the_lowest_eV": 0.33, "net_spin_μB": 4, "structure": "One W lies 2.03 Å beyond the sheet's outer plane of atoms, with 1 N at 2.12 Å and 2 Si at 2.58 and 3.27 Å."}, {"method": "r²SCAN+rVV10, roughly, in the small cell", "above_the_lowest_eV": 0.37, "net_spin_μB": 4, "structure": "One W lies 2.22 Å beyond the sheet's outer plane of atoms, in line with a site of N along the normal, with 1 N at 2.17 Å and 3 Si at 3.19 Å."}], "run_times": ["r²SCAN+rVV10 single point in our DFT code (112 atoms): 21 s on 4 vCPUs (AMD EPYC).", "r²SCAN+rVV10 rough relaxations of the search, up to eight in turn, in our DFT code, 22 runs (113 atoms): 81 to 9,229 s each on 4 vCPUs (AMD EPYC, Intel Xeon).", "relaxations with a learned potential, and not DFT (113 atoms): 16 s on one shared H100.", "relaxations with the learned potential PET-MAD, and not DFT (113 atoms): 426 s on 16 vCPUs (AMD EPYC).", "r²SCAN+rVV10 single point in our DFT code, 6 runs (252 to 253 atoms): 49 to 1,240 s each on 16 vCPUs (AMD EPYC).", "r²SCAN+rVV10 relaxation in our DFT code, 10 runs (253 atoms): 127 to 485 s each on 16 vCPUs (AMD EPYC).", "HSE06 single point in our DFT code (252 atoms): 15 s on one H200.", "HSE06 relaxation in our DFT code, 11 runs (253 atoms): 23 to 284 s each on one H200.", "HSE06 relaxation in our DFT code, 3 runs (253 atoms): 25 to 209 s each on one H100.", "r²SCAN+rVV10 relaxation in our DFT code, in which at least one calculation stopped for want of memory, 2 runs (253 atoms): 1,409 to 1,984 s each on 16 vCPUs (AMD EPYC).", "r²SCAN+rVV10 relaxation in our DFT code, 2 runs (253 atoms): 114 to 128 s each on one H200.", "HSE06 search for a lower electronic state in our DFT code, 3 runs (253 atoms): 49 to 53 s each on one H200.", "r²SCAN+rVV10 search for a lower electronic state in our DFT code, 4 runs (253 atoms): 294 to 2,296 s each on 16 vCPUs (AMD EPYC).", "screened hybrid single point in our DFT code (252 atoms): 31 s on one H200.", "screened hybrid single point with a search for a lower electronic state in our DFT code, 4 runs (253 atoms): 122 to 433 s each on one H200.", "rev-vdW-DF2 single point in our DFT code (252 atoms): 57 s on 16 vCPUs (AMD EPYC).", "rev-vdW-DF2 relaxation with a search for a lower electronic state in our DFT code, 4 runs (253 atoms): 287 to 1,432 s each on 16 vCPUs (AMD EPYC).", "r²SCAN+rVV10 spin–orbit single point in our DFT code (252 atoms): 18 s on one H200.", "r²SCAN+rVV10 spin–orbit single point with a search for a lower electronic state in our DFT code, 2 runs (253 atoms): 44 to 57 s each on one H200.", "r²SCAN+rVV10 spin–orbit single point with a search for a lower electronic state in our DFT code, 2 runs (253 atoms): 53 to 241 s each on one H100.", "HSE06 search for a lower electronic state in our DFT code (253 atoms): 109 s on one H100."]}